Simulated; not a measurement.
{"formula": "C12H8N2O9P2VZn2", "space_group": "P-1", "property": "refractive index and optical absorption", "method": {"name": "r²SCAN+rVV10 by independent particles, moved to HSE06's gap, without excitons, local fields, phonons or spin–orbit coupling", "program": "dft", "known_error": "We have no test on magnets, and in our tests on 54 other crystals with direct gaps over 1.2 eV, it missed the refractive index measured below the gap by 3% on average."}, "notes": ["The onsets share the error of HSE06's gap. In our tests on seven magnetic oxides of Ti or V, HSE06's gap was 0.9 to 2.2 eV wider than the measured one.", "The remaining notes are on the crystal's structure and ground state.", "Without a U, the gap in r²SCAN+rVV10 of a compound with moments on an open d shell can be several times too narrow.", "r²SCAN+rVV10 can choose the wrong magnetic order, or give one to a crystal that really has none."], "caution": "Some of these results are doubtful; see the notes after them.", "values": {"refractive_index_at_long_wavelengths": 1.77, "electronic_permittivity": 3.15, "refractive_index_at_589_nm": 1.81, "refractive_index_at_589_nm_by_polarisation": {"at 33° from a": 1.57, "at 33° from c": 1.87, "at 46° from b": 1.96}, "birefringence_at_long_wavelengths": 0.349, "birefringence_at_589_nm": 0.391, "abbe_number": 29, "onset_of_direct_absorption_at_1_per_μm_eV": 4.78, "onset_above_band_gap_eV": 1.49, "onset_of_direct_absorption_at_10_per_μm_eV": 4.88, "direct_absorption_at_589_nm_per_μm": 0, "efficiency_of_an_ideal_solar_cell_0.5_μm_thick_by_direct_absorption_percent": 0.2}, "structure": {"cell": {"a": 7.882, "b": 9.039, "c": 11.683, "alpha": 82.07, "beta": 72.02, "gamma": 75.22}, "sites": [["N", "2i", 0.0786, 0.2731, 0.3408], ["N", "2i", 0.1328, 0.4566, 0.7087], ["H", "2i", 0.0295, 0.099, 0.6682], ["H", "2i", 0.1928, 0.2775, 0.8293], ["H", "2i", 0.2392, 0.6808, 0.2598], ["H", "2i", 0.2801, 0.9783, 0.4966], ["H", "2i", 0.2994, 0.0935, 0.2869], ["H", "2i", 0.4424, 0.4395, 0.3067], ["H", "2i", 0.4573, 0.1321, 0.6789], ["H", "2i", 0.4706, 0.7644, 0.5386], ["Zn", "2i", 0.0651, 0.3809, 0.1761], ["Zn", "2i", 0.4773, 0.2469, 0.9663], ["V", "2i", 0.2221, 0.8647, 0.8462], ["C", "2i", 0.0439, 0.1487, 0.5766], ["C", "2i", 0.0542, 0.6562, 0.5663], ["C", "2i", 0.079, 0.7151, 0.4454], ["C", "2i", 0.1696, 0.5136, 0.5932], ["C", "2i", 0.1816, 0.081, 0.4812], ["C", "2i", 0.1943, 0.1455, 0.364], ["C", "2i", 0.2223, 0.6337, 0.3521], ["C", "2i", 0.232, 0.3224, 0.7363], ["C", "2i", 0.3103, 0.4362, 0.4993], ["C", "2i", 0.3338, 0.4998, 0.3782], ["C", "2i", 0.38, 0.2404, 0.6503], ["C", "2i", 0.4194, 0.2972, 0.5319], ["P", "2i", 0.2159, 0.0392, 0.0739], ["P", "2i", 0.2771, 0.5759, 0.9475], ["O", "2i", 0.0245, 0.0328, 0.1571], ["O", "2i", 0.1375, 0.6672, 0.8769], ["O", "2i", 0.1829, 0.5388, 0.0778], ["O", "2i", 0.2286, 0.0202, 0.9424], ["O", "2i", 0.2511, 0.201, 0.0771], ["O", "2i", 0.3451, 0.8861, 0.7111], ["O", "2i", 0.3576, 0.9187, 0.1212], ["O", "2i", 0.3779, 0.7096, 0.9353], ["O", "2i", 0.4052, 0.4389, 0.8816]], "relaxed_in": "r²SCAN+rVV10", "starting_structure": "a measured one from the Crystallography Open Database"}, "ground_state": {"method": "r²SCAN+rVV10", "program": "dft", "energy_above_hull_meV_per_atom": 142, "magnetic_order": "ferromagnetic", "kind_of_order_is_decided_in_this_method": false}, "notes_on_the_results": {"notes": ["Every transition is moved up by 1.93 eV, which makes the least direct gap 3.28 eV, as in HSE06. That is also its band gap.", "The transition across r²SCAN+rVV10's least direct gap, at Γ, is forbidden or nearly so: its Kane energy 2|p|²/m is under 0.01 eV. The first transition at that point whose mean Kane energy is 1 eV or more lies 1.65 eV higher.", "Direct absorption that is under 1 per μm, but can still matter in a thick piece, begins at the least direct gap of 3.28 eV.", "Some polarisation reaches 1 per μm at 4.44 eV, but from 4.50 to 4.75 eV none does, and only at 5.05 eV do they all. The first polarisation lies at 48° from c and the last at 36° from a, 35° apart. In between, the strongest absorption falls back to 0.00 per μm, at 4.62 eV.", "Up to 10 eV, the mean ε₂, smoothed by 0.1 eV, has peaks of 3.4 at 5.3 eV, 3.4 at 5.8 eV, 2.4 at 7.1 eV and 2.4 at 9.1 eV.", "The shift exceeds the gap that it corrects, so the strength of the absorption near the edge is uncertain. Where that absorption is strong, the index is uncertain too, even at long wavelengths. In a magnet one shift for all transitions is crude, and those within an ion's own shell, which colour many such crystals, are missing. Local fields would lower the index and the absorption most for light polarised perpendicular to its layers. In our tests on four layered semiconductors, that index less the one within the layers was 0.2 to 0.6 too high, so a large birefringence may be half the real one, and a small one many times too small or of the wrong sign.", "A weaker band lies below the main absorption, and the onset at 1 per μm may be either's.", "The remaining notes are on the crystal's structure and ground state.", "The magnetic order is undecided, since the lowest states are too close to rank with confidence."]}, "run_times": {"this_property": ["HSE06 single point with band energies (72 atoms, 12 k-points, bands at 6 k-points, spin-polarised): 81 s on 32 vCPUs (AMD EPYC).", "r²SCAN+rVV10 single point with independent-particle optics (72 atoms, 60 k-points, 358 bands, k·p interpolation between the k-points, spin-polarised): 3.4 min on 16 vCPUs (AMD EPYC).", "r²SCAN+rVV10 single point with independent-particle optics (72 atoms, 60 k-points, 1 k-point for the optics, 97 empty bands, spin-polarised): 3.6 min on 16 vCPUs (AMD EPYC).", "Together these used 2.6 vCPU-hours."]}}